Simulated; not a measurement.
{"formula": "LiThPdGe2", "space_group": "I-4m2", "property": "Bader charges", "method": {"name": "r²SCAN, with Bader's analysis of the density", "program": "our DFT code", "known_error": "In our tests on over 100 crystals, our DFT code's and VASP's mean charges of an element differed by 0.01 e in the median, and by about 0.3 e at most, in perchlorates, where our DFT code's match a calculation with all the electrons."}, "notes": ["A Bader charge is not an oxidation state: in a salt it's usually smaller, and in an alloy it also counts how the atoms share the space.", "Our own script averages the atoms' charges, and gives any maximum of the density on a bond between two like atoms of a non-metal or metalloid to those atoms.", "Electrons between the atoms, as in an electride, count as an atom's unless the density has a maximum there.", "The values leave out spin–orbit coupling."], "structure": {"cell": {"a": 4.175, "c": 10.686}, "sites": [["Li", "2a", 0, 0, 0], ["Th", "2c", 0, 0.5, 0.25], ["Pd", "2b", 0, 0, 0.5], ["Ge", "4f", 0, 0.5, 0.6336]], "relaxed_in": "r²SCAN", "starting_structure": "a calculated one from the Alexandria database"}, "values": {"mean_charges_e": {"Li": 0.84, "Th": 1.75, "Pd": -0.87, "Ge": -0.86}, "mean_basin_volumes_Å3": {"Li": 3.2, "Th": 23.6, "Pd": 21.9, "Ge": 22.2}}, "ground_state": {"method": "r²SCAN", "program": "our DFT code", "energy_above_hull_meV_per_atom": 0, "magnetic_order": "none"}, "run_times": {"this_property": ["Our DFT code, r²SCAN single point with Bader charges (5 atoms, 972 k-points): 26 s on 4 vCPUs (Intel Xeon)."]}}